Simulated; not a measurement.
{"material": "Ti(0001) on HfSiO₄(100) (zircon structure)", "family": "metal films on ceramics with which they would react", "design": {"metal": "Ti(0001)", "substrate": "HfSiO4(100)"}, "interface": "Ti(0001) on HfSiO₄(100) (zircon structure)", "metal_structure": "hcp", "model": "A clean film on a clean face, at 0 K. It is strained to a common cell with at least six of its atoms to a layer, and never to a smaller one or a multiple of that, even where the two lattices match, so it usually meets the face at many different sites. The work of adhesion is the work to part them, or twice the metal's surface energy if that is less. The contact angle follows from it by the Young–Dupré equation.", "method": "r²SCAN+rVV10 with PAW at 450 eV, in the DFT code. The learned potential PET-MAD searched for the face's reconstruction and the film's placing, and DFT relaxed the lowest that it found, with the ceramic's lower half held and the film's outer layers rigid. There is no dipole correction. Each material's crystal and surface energy, and an insulator's band edges, were calculated once beforehand, and aren't among this design's timed runs.", "check_against_measurements": {"summary": "This method failed its check. On 45 pairs that would react, changes in the work of adhesion were 1.3 J/m² from those of liquid drops, mostly read at second hand, where 0.45 was allowed and predicting none gives 0.94. Under half of the large changes had the right sign. The drops' works were divided by 0.78, for temperature. A real drop lies on the products of its reaction, while this film lies on the unreacted crystal. The angle was not scored, and the height and any barrier are unchecked.", "properties": {}}, "work_of_adhesion_J_per_m2": 1.99, "work_to_part_J_per_m2": 1.99, "work_to_part_before_sides_relax_J_per_m2": 2.84, "work_to_part_by_PET_MAD_J_per_m2": 1.75, "given_back_as_sides_relax_J_per_m2": {"film": 0.16, "ceramic": 0.68}, "contact_angle_degrees": 100, "metal_surface_energy_J_per_m2": 2.4, "ceramic_surface_energy_mean_of_both_faces_J_per_m2": 1.37, "first_layer_above_highest_ceramic_atom_angstrom": 1.63, "first_layer_to_nearest_ceramic_atom": {"Ti–O": {"least_angstrom": 1.9, "mean_angstrom": 2.56, "film_atoms": 16, "film_atoms_near_the_least": 8, "near_means_within_angstrom": 0.35}, "Ti–Hf": {"least_angstrom": 3.18, "mean_angstrom": 3.4, "film_atoms": 16, "film_atoms_near_the_least": 14, "near_means_within_angstrom": 0.35}, "Ti–Si": {"least_angstrom": 3.11, "mean_angstrom": 3.52, "film_atoms": 16, "film_atoms_near_the_least": 8, "near_means_within_angstrom": 0.35}}, "in_the_top_angstrom_of_a_cell_of_the_bare_face": "2 O", "area_angstrom2": 117.5, "film_principal_strains": [0.0185, -0.0289], "angle_as_laid_between_film_shortest_in_plane_bond_and_face_shortest_repeat_degrees": 0.0, "k_mesh": [4, 2, 1], "electron_barrier_with_HSE06_edges_eV": 2.29, "ceramic_HSE06_gap_on_its_mesh_eV": 7.3, "barrier_range_over_the_middle_atoms_eV": 0.67, "barrier_definition": "The bulk's HSE06 conduction edge, lined up on the electrostatic potential at the slab's middle atoms, less the slab's r²SCAN+rVV10 Fermi level. The range is the span of those atoms' line-ups. That span is between single sites of a thin, relaxed slab, and isn't the mean's error. In 173 test designs the innermost atoms alone moved the mean by at most about 0.25 eV.", "bulk_HSE06_and_r2SCAN_edges_seconds_on_16_CPUs": 36, "structure_relaxed_by_PET_MAD": {"cell_angstrom": [[5.964, 0.0, 0.0], [0.0, 19.7, 0.0], [0.0, 0.0, 28.697]], "elements": ["O", "O", "O", "O", "O", "O", "Hf", "Hf", "Hf", "Si", "Si", "Si", "O", "O", "O", "O", "O", "O", "Hf", "Hf", "Hf", "Si", "Si", "Si", "O", "O", "O", "O", "O", "O", "O", "O", "O", "O", "O", "O", "O", "O", "O", "O", "O", "O", "Hf", "Hf", "Hf", "Si", "Si", "Si", "O", "O", "O", "O", "O", "O", "Hf", "Hf", "Hf", "Si", "Si", "Si", "O", "O", "O", "O", "O", "O", "O", "O", "O", "O", "O", "O", "O", "O", "O", "O", "O", "O", "Hf", "Hf", "Hf", "O", "O", "O", "Si", "Si", "Si", "O", "O", "O", "Hf", "Hf", "Hf", "Si", "Si", "Si", "O", "O", "O", "O", "O", "O", "O", "O", "O", "O", "O", "O", "Ti", "Ti", "Ti", "Ti", "Ti", "Ti", "Ti", "Ti", "Ti", "Ti", "Ti", "Ti", "Ti", "Ti", "Ti", "Ti", "Ti", "Ti", "Ti", "Ti", "Ti", "Ti", "Ti", "Ti", "Ti", "Ti", "Ti", "Ti", "Ti", "Ti", "Ti", "Ti", "Ti", "Ti", "Ti", "Ti", "Ti", "Ti", "Ti", "Ti", "Ti", "Ti", "Ti", "Ti", "Ti", "Ti", "Ti", "Ti", "Ti", "Ti", "Ti", "Ti", "Ti", "Ti", "Ti", "Ti", "Ti", "Ti", "Ti", "Ti", "Ti", "Ti", "Ti", "Ti"], "positions_angstrom": [[2.48, 1.641, 5.5], [2.48, 8.208, 5.5], [2.48, 14.775, 5.5], [3.483, 4.925, 5.5], [3.483, 11.491, 5.5], [3.483, 18.058, 5.5], [5.156, 4.925, 6.723], [5.156, 11.491, 6.723], [5.156, 18.058, 6.723], [3.689, 1.642, 6.557], [3.689, 8.208, 6.557], [3.689, 14.775, 6.557], [4.838, 2.825, 6.553], [4.838, 9.391, 6.553], [4.838, 15.958, 6.553], [4.838, 0.458, 6.553], [4.838, 7.025, 6.553], [4.838, 13.592, 6.553], [0.808, 1.642, 6.723], [0.808, 8.208, 6.723], [0.808, 14.775, 6.723], [2.274, 4.925, 6.557], [2.274, 11.491, 6.557], [2.274, 18.058, 6.557], [1.126, 6.108, 6.553], [1.126, 12.674, 6.553], [1.126, 19.241, 6.553], [1.126, 3.742, 6.553], [1.126, 10.308, 6.553], [1.126, 16.875, 6.553], [2.705, 1.642, 7.901], [2.705, 8.208, 7.901], [2.705, 14.775, 7.901], [3.259, 4.925, 7.901], [3.259, 11.492, 7.901], [3.259, 18.058, 7.901], [5.618, 4.925, 8.747], [5.618, 11.492, 8.747], [5.618, 18.058, 8.747], [0.346, 1.642, 8.747], [0.346, 8.208, 8.747], [0.346, 14.775, 8.747], [2.237, 1.642, 9.956], [2.237, 8.208, 9.956], [2.237, 14.775, 9.956], [0.746, 4.925, 9.956], [0.746, 11.492, 9.956], [0.746, 18.058, 9.956], [1.82, 6.139, 9.956], [1.82, 12.706, 9.956], [1.82, 19.272, 9.956], [1.82, 3.711, 9.956], [1.82, 10.277, 9.956], [1.82, 16.844, 9.956], [3.728, 4.925, 9.956], [3.728, 11.492, 9.956], [3.728, 18.058, 9.956], [5.219, 1.642, 9.956], [5.219, 8.208, 9.956], [5.219, 14.775, 9.956], [4.144, 2.856, 9.956], [4.144, 9.423, 9.956], [4.144, 15.989, 9.956], [4.144, 0.427, 9.956], [4.144, 6.994, 9.956], [4.144, 13.56, 9.956], [5.672, 4.965, 11.207], [5.676, 11.468, 11.208], [5.65, 18.05, 11.208], [0.29, 1.617, 11.208], [0.316, 8.201, 11.207], [0.293, 14.816, 11.207], [2.668, 1.566, 12.077], [2.648, 8.206, 12.032], [2.627, 14.842, 12.126], [3.336, 4.996, 12.124], [3.296, 11.42, 12.075], [3.315, 18.058, 12.031], [5.255, 4.921, 13.249], [5.229, 11.516, 13.25], [5.169, 18.079, 13.296], [4.771, 2.895, 13.168], [4.857, 9.44, 13.165], [4.774, 15.976, 13.531], [3.708, 1.688, 13.292], [3.796, 8.224, 13.167], [3.715, 14.759, 13.291], [4.781, 0.491, 13.613], [4.839, 6.994, 13.266], [4.792, 13.568, 13.157], [0.735, 1.668, 13.25], [0.795, 8.23, 13.294], [0.707, 14.771, 13.248], [2.251, 4.91, 13.292], [2.258, 11.537, 13.292], [2.17, 18.075, 13.17], [1.192, 6.127, 13.53], [1.196, 12.744, 13.171], [1.108, 19.288, 13.17], [1.175, 3.718, 13.158], [1.188, 10.338, 13.608], [1.131, 16.842, 13.272], [2.627, 1.795, 14.521], [2.754, 8.263, 14.393], [2.829, 14.728, 14.676], [3.15, 4.881, 14.67], [3.344, 11.642, 14.518], [3.22, 18.119, 14.39], [10.667, 35.294, 15.898], [7.518, 35.189, 16.24], [8.787, 32.793, 16.084], [10.206, 30.431, 16.191], [5.997, 32.761, 16.347], [6.916, 30.206, 15.941], [8.5, 27.95, 16.293], [10.383, 25.338, 16.238], [5.735, 27.844, 16.497], [7.234, 25.451, 15.905], [9.108, 22.945, 16.086], [10.982, 20.357, 15.94], [5.937, 22.914, 16.345], [7.693, 20.581, 16.195], [9.404, 37.793, 16.29], [6.199, 37.689, 16.493], [8.943, 35.916, 18.418], [5.904, 35.843, 18.474], [7.431, 33.48, 18.529], [8.707, 31.013, 18.327], [10.282, 33.434, 18.352], [5.822, 30.945, 18.502], [7.391, 28.569, 18.644], [8.959, 26.064, 18.411], [10.288, 28.553, 18.535], [6.038, 25.993, 18.476], [7.625, 23.585, 18.352], [9.197, 21.164, 18.332], [10.479, 23.63, 18.53], [6.12, 21.098, 18.504], [7.624, 38.405, 18.532], [10.523, 38.421, 18.642], [10.448, 35.179, 20.884], [7.466, 35.179, 20.884], [8.957, 32.717, 20.884], [10.448, 30.254, 20.884], [5.975, 32.717, 20.884], [7.466, 30.254, 20.884], [8.957, 27.792, 20.884], [10.448, 25.329, 20.884], [5.975, 27.792, 20.884], [7.466, 25.329, 20.884], [8.957, 22.867, 20.884], [10.448, 20.404, 20.884], [5.975, 22.867, 20.884], [7.466, 20.404, 20.884], [8.957, 37.642, 20.884], [5.975, 37.642, 20.884], [8.957, 36.0, 23.197], [5.975, 36.0, 23.197], [7.466, 33.538, 23.197], [8.957, 31.075, 23.197], [10.448, 33.538, 23.197], [5.975, 31.075, 23.197], [7.466, 28.613, 23.197], [8.957, 26.15, 23.197], [10.448, 28.613, 23.197], [5.975, 26.15, 23.197], [7.466, 23.688, 23.197], [8.957, 21.225, 23.197], [10.448, 23.688, 23.197], [5.975, 21.225, 23.197], [7.466, 38.462, 23.197], [10.448, 38.462, 23.197]]}, "structure_relaxed_by_DFT": {"cell_angstrom": [[5.964, 0.0, 0.0], [0.0, 19.7, 0.0], [0.0, 0.0, 28.697]], "elements": ["O", "O", "O", "O", "O", "O", "Hf", "Hf", "Hf", "Si", "Si", "Si", "O", "O", "O", "O", "O", "O", "Hf", "Hf", "Hf", "Si", "Si", "Si", "O", "O", "O", "O", "O", "O", "O", "O", "O", "O", "O", "O", "O", "O", "O", "O", "O", "O", "Hf", "Hf", "Hf", "Si", "Si", "Si", "O", "O", "O", "O", "O", "O", "Hf", "Hf", "Hf", "Si", "Si", "Si", "O", "O", "O", "O", "O", "O", "O", "O", "O", "O", "O", "O", "O", "O", "O", "O", "O", "O", "Hf", "Hf", "Hf", "O", "O", "O", "Si", "Si", "Si", "O", "O", "O", "Hf", "Hf", "Hf", "Si", "Si", "Si", "O", "O", "O", "O", "O", "O", "O", "O", "O", "O", "O", "O", "Ti", "Ti", "Ti", "Ti", "Ti", "Ti", "Ti", "Ti", "Ti", "Ti", "Ti", "Ti", "Ti", "Ti", "Ti", "Ti", "Ti", "Ti", "Ti", "Ti", "Ti", "Ti", "Ti", "Ti", "Ti", "Ti", "Ti", "Ti", "Ti", "Ti", "Ti", "Ti", "Ti", "Ti", "Ti", "Ti", "Ti", "Ti", "Ti", "Ti", "Ti", "Ti", "Ti", "Ti", "Ti", "Ti", "Ti", "Ti", "Ti", "Ti", "Ti", "Ti", "Ti", "Ti", "Ti", "Ti", "Ti", "Ti", "Ti", "Ti", "Ti", "Ti", "Ti", "Ti"], "positions_angstrom": [[2.48, 1.641, 5.5], [2.48, 8.208, 5.5], [2.48, 14.775, 5.5], [3.483, 4.925, 5.5], [3.483, 11.491, 5.5], [3.483, 18.058, 5.5], [5.156, 4.925, 6.723], [5.156, 11.491, 6.723], [5.156, 18.058, 6.723], [3.689, 1.642, 6.557], [3.689, 8.208, 6.557], [3.689, 14.775, 6.557], [4.838, 2.825, 6.553], [4.838, 9.391, 6.553], [4.838, 15.958, 6.553], [4.838, 0.458, 6.553], [4.838, 7.025, 6.553], [4.838, 13.592, 6.553], [0.808, 1.642, 6.723], [0.808, 8.208, 6.723], [0.808, 14.775, 6.723], [2.274, 4.925, 6.557], [2.274, 11.491, 6.557], [2.274, 18.058, 6.557], [1.126, 6.108, 6.553], [1.126, 12.674, 6.553], [1.126, 19.241, 6.553], [1.126, 3.742, 6.553], [1.126, 10.308, 6.553], [1.126, 16.875, 6.553], [2.705, 1.642, 7.901], [2.705, 8.208, 7.901], [2.705, 14.775, 7.901], [3.259, 4.925, 7.901], [3.259, 11.492, 7.901], [3.259, 18.058, 7.901], [5.618, 4.925, 8.747], [5.618, 11.492, 8.747], [5.618, 18.058, 8.747], [0.346, 1.642, 8.747], [0.346, 8.208, 8.747], [0.346, 14.775, 8.747], [2.237, 1.642, 9.956], [2.237, 8.208, 9.956], [2.237, 14.775, 9.956], [0.746, 4.925, 9.956], [0.746, 11.492, 9.956], [0.746, 18.058, 9.956], [1.82, 6.139, 9.956], [1.82, 12.706, 9.956], [1.82, 19.272, 9.956], [1.82, 3.711, 9.956], [1.82, 10.277, 9.956], [1.82, 16.844, 9.956], [3.728, 4.925, 9.956], [3.728, 11.492, 9.956], [3.728, 18.058, 9.956], [5.219, 1.642, 9.956], [5.219, 8.208, 9.956], [5.219, 14.775, 9.956], [4.144, 2.856, 9.956], [4.144, 9.423, 9.956], [4.144, 15.989, 9.956], [4.144, 0.427, 9.956], [4.144, 6.994, 9.956], [4.144, 13.56, 9.956], [5.655, 4.951, 11.179], [5.656, 11.469, 11.178], [5.627, 18.051, 11.175], [0.307, 1.62, 11.178], [0.337, 8.2, 11.175], [0.308, 14.801, 11.18], [2.654, 1.58, 12.037], [2.66, 8.198, 11.994], [2.642, 14.817, 12.058], [3.326, 4.965, 12.063], [3.311, 11.43, 12.037], [3.306, 18.048, 11.995], [5.246, 4.903, 13.257], [5.245, 11.495, 13.256], [5.144, 18.047, 13.34], [4.767, 2.874, 13.123], [4.869, 9.429, 13.119], [4.741, 15.951, 13.471], [3.694, 1.673, 13.26], [3.819, 8.211, 13.116], [3.7, 14.727, 13.261], [4.745, 0.458, 13.512], [4.852, 6.973, 13.194], [4.792, 13.539, 13.15], [0.719, 1.645, 13.257], [0.82, 8.198, 13.338], [0.723, 14.752, 13.261], [2.262, 4.878, 13.26], [2.27, 11.522, 13.259], [2.144, 18.06, 13.115], [1.221, 6.104, 13.451], [1.196, 12.722, 13.119], [1.095, 19.28, 13.12], [1.171, 3.69, 13.146], [1.218, 10.308, 13.512], [1.11, 16.824, 13.185], [2.586, 1.748, 14.475], [2.783, 8.244, 14.354], [2.672, 14.644, 14.543], [3.268, 4.799, 14.557], [3.376, 11.597, 14.476], [3.179, 18.091, 14.354], [10.781, 35.294, 16.031], [7.574, 35.21, 16.22], [8.742, 32.729, 16.061], [10.216, 30.433, 16.204], [6.033, 32.691, 16.346], [6.93, 30.212, 15.99], [8.508, 27.898, 16.238], [10.325, 25.358, 16.221], [5.778, 27.822, 16.43], [7.132, 25.432, 16.038], [9.153, 22.878, 16.062], [10.963, 20.362, 15.991], [5.895, 22.841, 16.346], [7.676, 20.584, 16.205], [9.384, 37.75, 16.238], [6.152, 37.671, 16.429], [9.016, 35.932, 18.356], [5.979, 35.867, 18.468], [7.448, 33.535, 18.51], [8.638, 31.032, 18.286], [10.267, 33.419, 18.286], [5.83, 30.963, 18.468], [7.356, 28.598, 18.56], [8.883, 26.082, 18.357], [10.236, 28.564, 18.425], [5.955, 26.017, 18.465], [7.626, 23.568, 18.285], [9.256, 21.181, 18.286], [10.447, 23.684, 18.511], [6.099, 21.113, 18.468], [7.658, 38.413, 18.425], [10.539, 38.448, 18.561], [10.439, 35.278, 20.831], [7.457, 35.278, 20.831], [8.948, 32.815, 20.831], [10.439, 30.353, 20.831], [5.966, 32.815, 20.831], [7.457, 30.353, 20.831], [8.948, 27.89, 20.831], [10.439, 25.428, 20.831], [5.966, 27.89, 20.831], [7.457, 25.428, 20.831], [8.948, 22.965, 20.831], [10.439, 20.503, 20.831], [5.966, 22.965, 20.831], [7.457, 20.503, 20.831], [8.948, 37.74, 20.831], [5.966, 37.74, 20.831], [8.948, 36.098, 23.144], [5.966, 36.098, 23.144], [7.457, 33.636, 23.144], [8.948, 31.173, 23.144], [10.439, 33.636, 23.144], [5.966, 31.173, 23.144], [7.457, 28.711, 23.144], [8.948, 26.248, 23.144], [10.439, 28.711, 23.144], [5.966, 26.248, 23.144], [7.457, 23.786, 23.144], [8.948, 21.324, 23.144], [10.439, 23.786, 23.144], [5.966, 21.324, 23.144], [7.457, 38.561, 23.144], [10.439, 38.561, 23.144]]}, "notes_on_the_results": {"warnings": ["By PET-MAD's energies of known phases, these two would react, by 0.42 eV an atom. This is their contact before any new phase has grown."]}, "run_times": ["search of a film's placings with PET-MAD (172 atoms): 188 s on 16 vCPUs (AMD EPYC).", "r²SCAN+rVV10 relaxation of a slab, 5 runs (64 to 172 atoms): 72 to 2,112 s each on 16 vCPUs (AMD EPYC, Intel Xeon).", "r²SCAN+rVV10 levels of a slab (172 atoms): 506 s on 16 vCPUs (Intel Xeon)."]}